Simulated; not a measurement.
{"formula": "SnSb4O12", "space_group": "I4/mmm", "property": "Bader charges", "method": {"name": "r²SCAN, with Bader's analysis of the density", "program": "our DFT code", "known_error": "In our tests on over 100 crystals, our DFT code's and VASP's mean charges of an element differed by 0.01 e in the median, and by about 0.3 e at most, in perchlorates, where our DFT code's match a calculation with all the electrons."}, "notes": ["A Bader charge is not an oxidation state: in a salt it's usually smaller, and in an alloy it also counts how the atoms share the space.", "Our own script averages the atoms' charges, and gives any maximum of the density on a bond between two like atoms of a non-metal or metalloid to those atoms.", "The values leave out spin–orbit coupling.", "The remaining notes are on the crystal's structure and ground state.", "The gap of an oxide of Zn, Cd, In or tetravalent Sn in r²SCAN is often half the real one."], "structure": {"cell": {"a": 7.697, "c": 7.314}, "sites": [["Sn", "2a", 0, 0, 0], ["Sb", "8f", 0.25, 0.25, 0.25], ["O", "8h", 0.3061, 0.3061, 0], ["O", "16n", 0, 0.2349, 0.1779]], "relaxed_in": "r²SCAN", "starting_structure": "a calculated one from the Alexandria database"}, "values": {"mean_charges_e": {"Sn": 2.55, "Sb": 3.16, "O": -1.27}, "mean_basin_volumes_Å3": {"Sn": 10.0, "Sb": 9.0, "O": 14.0}}, "ground_state": {"method": "r²SCAN", "program": "our DFT code", "energy_above_hull_meV_per_atom": 96, "magnetic_order": "none"}, "run_times": {"this_property": ["Our DFT code, r²SCAN single point with Bader charges (17 atoms, 192 k-points): 16 s on 4 vCPUs (AMD EPYC)."]}}